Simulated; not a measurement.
{"material": "amorphous SiO₂/largely crystalline HfO₂ with an oxide layer of Sn", "family": "dipole layers between amorphous silica and largely crystalline hafnia", "design": {"dopant": "Sn", "codopant": null, "share": 50}, "added_cations_1e14_per_cm2": {"Sn": 7.26}, "method": "Learned potentials made this structure. NEP89 quenched the two films, and PET-MAD relaxed them, and then, with every mass set to 25 u, melted the middle of the stack at 5000 K, held it at 3200 K for 4.5 ps, cooled it to 1400 K in 9 ps and then to 100 K, and relaxed it. r²SCAN at 500 eV (PAW, Γ point, dipole correction) then relaxed it for up to 12 steps, towards 0.12 eV/Å. Atoms tagged 0 stayed where the potentials put them, and those tagged 2 moved as one body. The undoped stacks' and crystalline oxides' values were calculated beforehand in the DFT code, with the same PAW files. A threshold shift is the vacuum step of a blank, which is the same stack with a layer of HfO₂, less this stack's.", "check_against_measurements": "This method missed its check: for six elements, differences between mean shifts were 0.32 V off, where 0.25 was allowed and predicting no change gives 0.44. That supports a large change's direction, and not its size. The other quantities are unchecked. No measured shift was compared for Sn.", "limits": "There is no silicon channel, gate metal or fixed charge, and the layer was put at the interface by hand. The potentials have no explicit long-range electrostatics. PET-MAD's energies favour large dipoles more than r²SCAN's do, so it probably exaggerates differences between layers. The slab's free faces can set its gap. The melt's height is fixed by an assumed volume for each oxide, which the added thickness mostly repeats.", "note": "This is one small glass. Its step scatters from glass to glass by 0.6 to 1.2 V, depending on the layer, so only the mean of many is a prediction. A state's shares are as the DFT code divides it among the atoms, and another division would give other shares.", "zero_of_the_shifts": "The blank only adds HfO₂ to HfO₂, which should shift nothing, yet its vacuum step lies 0.26 ± 0.05 V from that of the stack with no layer, for an unknown cause. So the zero of these shifts is unsure by about that much, and those from the blank were mostly more negative than the measured ones. This layer's mean shift is negative from the blank and positive from the stack with no layer, so the calculation doesn't show which way it moves a threshold.", "threshold_shift_of_all_cells_V": {"mean": -0.005, "standard_error": 0.066, "cells": 121, "mean_from_the_stack_with_no_layer": 0.246}, "r2SCAN": {"vacuum_step_hafnia_less_silica_eV": -1.684, "slab_gap_eV": 3.192, "highest_filled_state_shares": {"O": 0.96, "Si": 0.01, "Hf": 0.01, "Sn": 0.03}, "lowest_empty_state_shares": {"O": 0.59, "Si": 0.03, "Hf": 0.04, "Sn": 0.34}, "threshold_shift_V": -0.157, "largest_force_left_eV_per_angstrom": 0.064, "dopants": {"Sn": {"effective_coordination_number": 5.06, "oxygen_bond_angstrom": 2.031, "share_of_its_oxygens_on_Si": 0.51, "share_of_its_oxygens_on_Hf": 0.6}}, "Si_O_Si_bridges": 39, "oxygens_on_one_Si": 18, "O_O_bonds": 0}, "structure_from_the_learned_potentials": {"cell_angstrom": [10.5, 10.5, 30.0], "elements": "O Si O Si O O Si Si O Si O Si O O O O Si O O O O Si Si O O O Si O O O O O Si O O O O Si O O O O Si O O Si Si Si O O O Si O O Si O O O O O O Si Si O O O O O Si Si Si Si O Hf O O Hf O O O Hf Hf O O O Hf O Hf O Hf O O Hf O O O O Hf O O O O O Hf Hf O O Hf Hf O O Hf Hf O Hf O O Hf O O O O O O O O Hf O Hf O Hf O O O O O O Hf O O O Hf Hf Hf O O Sn O O O Sn Sn Sn O O O O Sn O O O O O O O Sn Sn Sn", "tags": "001110000111110001010111100110010101011101101011111100110110000000000011112222222112121111212222121111112121222222222121111222211122121211112111111111111111111111111111", "positions_angstrom": [[10.264, 2.8, 5.713], [2.263, 7.018, 7.257], [4.121, 6.585, 16.511], [7.258, 10.364, 12.485], [4.263, 7.457, 10.981], [3.798, 2.827, 8.502], [10.419, 5.594, 7.752], [8.931, 3.667, 6.221], [3.517, 6.931, 6.254], [5.162, 7.156, 12.345], [6.71, 1.765, 9.916], [3.722, 2.562, 10.093], [7.22, 3.782, 11.604], [4.231, 1.024, 10.305], [2.628, 7.058, 8.837], [5.298, 7.05, 8.078], [6.586, 6.3, 8.67], [6.702, 7.681, 12.454], [7.691, 7.498, 8.735], [8.987, 6.664, 11.007], [1.378, 5.684, 7.074], [10.204, 9.773, 12.806], [7.282, 9.242, 15.264], [9.149, 2.494, 10.213], [0.48, 10.422, 11.545], [4.754, 1.205, 6.56], [3.985, 2.627, 6.898], [6.22, 10.087, 11.264], [6.051, 8.235, 15.67], [5.816, 10.239, 8.531], [1.142, 0.468, 6.343], [4.316, 7.816, 13.529], [9.658, 3.0, 8.783], [10.322, 10.474, 14.27], [2.437, 2.69, 6.349], [1.977, 4.305, 16.388], [10.167, 6.987, 8.529], [5.874, 4.626, 11.256], [2.28, 2.781, 10.781], [6.724, 10.14, 13.997], [7.506, 3.908, 5.435], [1.722, 8.376, 10.774], [5.728, 0.474, 9.983], [3.308, 9.922, 7.653], [10.354, 4.03, 12.532], [5.055, 7.336, 6.49], [0.643, 9.436, 10.216], [9.071, 7.494, 9.625], [6.286, 5.659, 10.097], [7.835, 1.371, 12.267], [9.603, 8.968, 9.985], [9.224, 5.872, 17.008], [1.452, 8.335, 6.749], [1.031, 9.946, 8.749], [2.741, 7.151, 10.453], [0.756, 2.688, 14.648], [5.306, 8.948, 6.267], [8.863, 5.673, 14.117], [9.749, 4.419, 16.488], [5.923, 6.235, 5.625], [10.247, 4.506, 8.935], [1.723, 9.815, 7.328], [6.281, 4.722, 6.196], [6.855, 5.044, 7.686], [4.933, 3.802, 6.268], [8.547, 2.899, 7.604], [9.44, 5.187, 6.531], [0.447, 2.175, 8.198], [0.943, 2.064, 6.628], [4.836, 10.209, 7.225], [2.222, 3.336, 15.08], [7.746, 2.375, 11.003], [7.759, 6.216, 16.509], [0.696, 9.267, 18.968], [0.571, 6.414, 24.502], [0.566, 8.856, 24.563], [9.32, 2.468, 24.14], [2.316, 6.464, 22.543], [4.066, 6.413, 24.5], [2.317, 1.216, 22.559], [2.316, 7.71, 24.132], [0.307, 8.432, 15.271], [1.526, 2.641, 19.475], [9.317, 9.188, 22.75], [2.408, 10.459, 18.984], [5.819, 2.468, 24.141], [5.826, 0.063, 18.972], [5.711, 1.374, 20.492], [7.688, 10.207, 16.527], [2.268, 6.461, 20.386], [5.814, 6.468, 22.542], [4.033, 9.399, 16.968], [0.57, 5.051, 23.025], [2.317, 3.934, 22.743], [7.568, 8.856, 24.565], [0.568, 3.613, 24.559], [0.707, 7.909, 20.538], [9.317, 7.712, 24.133], [0.078, 1.867, 17.053], [7.508, 7.83, 20.625], [7.641, 5.304, 20.859], [2.135, 9.664, 14.869], [2.782, 4.094, 13.772], [9.398, 6.803, 20.448], [4.068, 10.303, 23.041], [8.843, 0.514, 18.704], [9.32, 6.464, 22.546], [0.588, 3.598, 18.144], [7.569, 10.304, 23.043], [5.819, 3.939, 22.746], [7.569, 1.171, 24.518], [2.318, 2.466, 24.141], [0.568, 10.303, 23.042], [9.321, 3.934, 22.741], [7.571, 5.05, 23.022], [0.571, 1.169, 24.518], [4.066, 8.854, 24.561], [9.193, 1.456, 20.435], [4.069, 1.168, 24.516], [9.512, 3.166, 19.355], [4.048, 5.398, 20.927], [5.995, 8.046, 18.605], [4.158, 2.46, 20.206], [5.819, 9.192, 22.753], [7.571, 3.613, 24.556], [5.818, 1.22, 22.559], [5.817, 7.71, 24.132], [2.161, 7.84, 18.448], [7.56, 9.352, 19.221], [7.658, 0.027, 20.917], [4.067, 5.05, 23.024], [2.317, 9.189, 22.75], [6.072, 5.427, 18.728], [9.318, 1.215, 22.56], [0.494, 5.432, 20.957], [7.566, 6.416, 24.496], [4.028, 7.773, 20.224], [2.527, 1.333, 20.464], [1.75, 5.287, 18.711], [7.348, 2.559, 20.516], [4.067, 3.611, 24.557], [3.717, 8.429, 15.281], [4.134, 9.338, 18.89], [5.718, 6.62, 20.426], [9.14, 5.637, 18.656], [4.126, 10.459, 20.946], [1.216, 0.8, 15.672], [5.309, 5.516, 12.474], [0.462, 9.697, 16.871], [0.43, 0.244, 20.694], [5.996, 6.734, 17.097], [7.644, 4.104, 19.204], [2.154, 6.273, 17.044], [10.432, 6.913, 16.696], [8.634, 9.478, 12.379], [9.326, 8.374, 18.938], [0.052, 8.182, 13.167], [8.479, 1.574, 16.863], [7.247, 2.899, 17.674], [2.88, 1.947, 15.633], [8.419, 2.334, 15.009], [1.997, 7.243, 15.323], [2.206, 5.802, 11.151], [8.599, 8.346, 14.833], [4.723, 3.598, 10.824], [9.539, 3.821, 14.374], [1.726, 4.165, 12.066], [8.595, 7.187, 12.896]]}, "structure_after_r2SCAN": {"cell_angstrom": [10.5, 10.5, 30.0], "elements": "O Si O Si O O Si Si O Si O Si O O O O Si O O O O Si Si O O O Si O O O O O Si O O O O Si O O O O Si O O Si Si Si O O O Si O O Si O O O O O O Si Si O O O O O Si Si Si Si O Hf O O Hf O O O Hf Hf O O O Hf O Hf O Hf O O Hf O O O O Hf O O O O O Hf Hf O O Hf Hf O O Hf Hf O Hf O O Hf O O O O O O O O Hf O Hf O Hf O O O O O O Hf O O O Hf Hf Hf O O Sn O O O Sn Sn Sn O O O O Sn O O O O O O O Sn Sn Sn", "tags": "001110000111110001010111100110010101011101101011111100110110000000000011112222222112121111212222121111112121222222222121111222211122121211112111111111111111111111111111", "positions_angstrom": [[10.264, 2.8, 5.713], [2.263, 7.018, 7.257], [3.854, 6.62, 16.333], [7.157, 10.41, 12.412], [4.238, 7.457, 10.9], [3.798, 2.827, 8.502], [10.419, 5.594, 7.752], [8.931, 3.667, 6.221], [3.517, 6.931, 6.254], [5.074, 7.175, 12.287], [6.64, 1.819, 9.875], [3.659, 2.585, 10.084], [7.145, 3.791, 11.609], [4.17, 1.049, 10.292], [2.628, 7.058, 8.837], [5.298, 7.05, 8.078], [6.586, 6.3, 8.67], [6.596, 7.724, 12.405], [7.691, 7.498, 8.735], [8.949, 6.654, 10.971], [1.378, 5.684, 7.074], [10.059, 9.829, 12.716], [7.06, 9.268, 15.147], [9.105, 2.511, 10.2], [0.409, 10.466, 11.504], [4.754, 1.205, 6.56], [3.985, 2.627, 6.898], [6.13, 10.116, 11.206], [5.816, 8.283, 15.523], [5.816, 10.239, 8.531], [1.142, 0.468, 6.343], [4.159, 7.85, 13.405], [9.658, 3.0, 8.783], [10.069, 10.536, 14.178], [2.437, 2.69, 6.349], [1.707, 4.364, 16.202], [10.167, 6.987, 8.529], [5.804, 4.643, 11.248], [2.187, 2.797, 10.709], [6.568, 10.202, 13.896], [7.506, 3.908, 5.435], [1.704, 8.407, 10.786], [5.665, 0.52, 9.945], [3.308, 9.922, 7.653], [10.229, 4.086, 12.397], [5.055, 7.336, 6.49], [0.624, 9.452, 10.208], [9.067, 7.496, 9.605], [6.265, 5.659, 10.093], [7.78, 1.392, 12.203], [9.592, 8.968, 9.972], [8.934, 5.89, 16.771], [1.452, 8.335, 6.749], [1.031, 9.946, 8.749], [2.702, 7.172, 10.44], [0.584, 2.69, 14.478], [5.306, 8.948, 6.267], [8.788, 5.724, 14.023], [9.492, 4.434, 16.297], [5.923, 6.235, 5.625], [10.247, 4.506, 8.935], [1.723, 9.815, 7.328], [6.281, 4.722, 6.196], [6.855, 5.044, 7.686], [4.933, 3.802, 6.268], [8.547, 2.899, 7.604], [9.44, 5.187, 6.531], [0.447, 2.175, 8.198], [0.943, 2.064, 6.628], [4.836, 10.209, 7.225], [2.038, 3.339, 14.964], [7.686, 2.41, 10.959], [7.454, 6.187, 16.277], [0.399, 9.327, 18.814], [0.255, 6.492, 24.278], [0.25, 8.933, 24.34], [9.005, 2.545, 23.917], [2.001, 6.541, 22.319], [3.75, 6.49, 24.276], [2.002, 1.293, 22.335], [2.001, 7.787, 23.908], [0.043, 8.477, 15.166], [1.181, 2.673, 19.303], [9.001, 9.266, 22.526], [2.113, 10.505, 18.776], [5.504, 2.545, 23.917], [5.54, 0.117, 18.754], [5.41, 1.436, 20.264], [7.432, 10.225, 16.422], [1.968, 6.525, 20.17], [5.498, 6.545, 22.318], [3.761, 9.464, 16.771], [0.254, 5.128, 22.801], [2.002, 4.011, 22.52], [7.253, 8.934, 24.341], [0.252, 3.69, 24.336], [0.4, 7.968, 20.355], [9.002, 7.789, 23.91], [-0.177, 1.92, 16.886], [7.203, 7.901, 20.404], [7.329, 5.37, 20.636], [1.888, 9.726, 14.688], [2.664, 4.057, 13.666], [9.091, 6.864, 20.228], [3.752, 10.38, 22.817], [8.597, 0.564, 18.514], [9.005, 6.541, 22.322], [0.288, 3.673, 17.975], [7.253, 10.381, 22.82], [5.504, 4.016, 22.522], [7.253, 1.248, 24.294], [2.003, 2.543, 23.918], [0.252, 10.38, 22.818], [9.006, 4.011, 22.518], [7.256, 5.128, 22.799], [0.256, 1.246, 24.294], [3.75, 8.932, 24.338], [8.898, 1.525, 20.231], [3.753, 1.246, 24.293], [9.206, 3.238, 19.17], [3.743, 5.464, 20.7], [5.706, 8.084, 18.396], [3.85, 2.504, 19.961], [5.503, 9.27, 22.53], [7.256, 3.69, 24.332], [5.503, 1.297, 22.335], [5.501, 7.788, 23.908], [1.857, 7.864, 18.269], [7.272, 9.416, 18.994], [7.357, 0.102, 20.694], [3.752, 5.127, 22.801], [2.001, 9.266, 22.526], [5.783, 5.462, 18.512], [9.003, 1.292, 22.336], [0.18, 5.485, 20.721], [7.25, 6.493, 24.272], [3.741, 7.839, 20.018], [2.231, 1.384, 20.247], [1.494, 5.319, 18.517], [7.036, 2.627, 20.288], [3.752, 3.688, 24.334], [3.453, 8.486, 15.105], [3.853, 9.402, 18.689], [5.42, 6.674, 20.205], [8.841, 5.681, 18.427], [3.833, 10.519, 20.722], [0.987, 0.838, 15.542], [5.254, 5.545, 12.466], [0.219, 9.754, 16.731], [0.128, 0.284, 20.51], [5.725, 6.76, 16.9], [7.346, 4.157, 18.979], [1.902, 6.307, 16.86], [10.155, 6.93, 16.511], [8.503, 9.498, 12.275], [9.036, 8.414, 18.726], [-0.102, 8.235, 13.079], [8.235, 1.614, 16.67], [7.003, 2.949, 17.444], [2.651, 1.974, 15.605], [8.209, 2.361, 14.818], [1.742, 7.305, 15.172], [2.152, 5.844, 11.16], [8.384, 8.377, 14.738], [4.626, 3.639, 10.835], [9.367, 3.825, 14.203], [1.612, 4.181, 11.972], [8.474, 7.225, 12.805]]}, "run_times": ["melt and quench of 2 cells with the learned potential PET-MAD, 64 runs (168 atoms): 2,210 to 6,397 s each on 4 vCPUs (AMD EPYC, Intel Xeon).", "r²SCAN relaxation, 126 runs (168 atoms): 108 to 1,826 s each on 16 vCPUs (AMD EPYC, Intel Xeon).", "HSE06 single point, 4 runs (168 atoms): 455 to 894 s each on 16 vCPUs (AMD EPYC, Intel Xeon)."]}